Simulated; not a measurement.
{"formula": "Ni3S8", "space_group": "R-3", "property": "relaxed structure and formation energy", "method": {"name": "r²SCAN", "program": "dft", "known_error": "On magnetic metals in our tests, it missed measured formation enthalpies by 0.08 eV per atom and volumes by 2% on average. Its competing phases and elements may have used any of our builds. Put on one zero, their energies agreed within 0.13 meV per atom in nine of ten, but about one magnetic run in fifty ended in another state."}, "notes": ["A learned potential took the relaxation's first steps, and DFT finished it. No distortion of lower symmetry was looked for, except any that an order of spins or orbitals brings, so the crystal may be unstable against one.", "The hull is built from a list of measured and predicted phases of these elements, in the same method. Most of those were relaxed by a learned potential and then loosely by DFT, which in a few left the potential's cell as it was.", "In our tests the cohesive energies of 22 transition metals missed by 0.4 eV per atom on average, and a compound carries its elements' errors in proportion.", "The states at the Fermi level are averaged over about 0.1 eV.", "A label such as S1 counts that element's sites, in the structure's order.", "The formation energy is relative to ferromagnetic fcc Ni and orthorhombic S₈.", "Our list of phases has no other structure of this formula, so none was compared.", "Without a U, r²SCAN can turn an insulating sulfide or selenide with moments into a metal, as r²SCAN did GaV₄S₈ in our tests, though most such metals had no gap in HSE06 either.", "r²SCAN can give a metal moments that are too large, or that the real one lacks, and can choose the wrong order."], "caution": "Some of these results are doubtful; see the notes after them.", "structure": {"cell": {"a": 8.011, "c": 9.628}, "sites": [["Ni", "9d", 0.5, 0, 0.5], ["S", "6c", 0, 0, 0.1074], ["S", "18f", 0.0283, 0.267, 0.3678]], "relaxed_in": "r²SCAN", "before_relaxation": {"source": "a calculated one from the Alexandria database", "space_group": "R-3", "cell": {"a": 8.016, "c": 9.526}, "sites": [["Ni", "9d", 0.5, 0, 0.5], ["S", "6c", 0, 0, 0.108], ["S", "18f", 0.028, 0.2694, 0.3676]]}}, "values": {"formation_energy_eV_per_atom": -0.296, "energy_above_hull_meV_per_atom": 55, "cohesive_energy_eV_per_atom": 3.71, "band_gap_eV": 0.0, "states_at_fermi_level_per_eV_per_atom": 0.32, "unenhanced_sommerfeld_coefficient_mJ_per_K2_per_mol_of_atoms": 0.77, "density_g_per_cm3": 4.03, "volume_Å3_per_atom": 16.21, "magnetic_order": "ferrimagnetic", "kind_of_order_is_decided_in_this_method": false, "net_moment_μB_per_formula_unit": 1.07, "dimensions_of_bonding": 3, "is_polar": false, "nearest_neighbours_Å": {"S–S": 2.03, "Ni–S": 2.36}, "neighbours": {"Ni": "6 S (4 at 2.36 and 2 at 2.38 Å) [NiS₆ octahedron, angles 86 to 94°]", "S1": "1 S at 2.07 Å and 3 Ni at 2.38 Å", "S2": "1 S at 2.03 Å and 2 Ni at 2.36 Å"}, "shortest_distances_of_other_pairs_Å": {"Ni–Ni": 3.96}, "lowest_mixture_of_other_formulas": [{"formula": "NiS2", "space_group": "Pa-3", "share_of_atoms": 0.818, "formation_energy_eV_per_atom": -0.429, "structure_is_from": "the Materials Project"}, {"formula": "S", "share_of_atoms": 0.182}], "energy_above_that_mixture_meV_per_atom": 55}, "notes_on_the_results": {"notes": ["Through its 6 S, Ni shares corners with 8 Ni (Ni–S–Ni 114°).", "The relaxed crystal is itself among the listed phases, one from Alexandria.", "The magnetic order is undecided, since most of the net moment is that of Ni spins, alone or in chains or layers, on which the other spins' couplings largely cancel, and no order was obtained that differs only in that these alternate.", "In its magnetic order, a distortion strains the crystal by up to 0.3% and shifts atoms by up to 0.01 Å, which is averaged out in the structure that is given. Before that averaging, 2/3 of Ni has 6 S (2 at 2.36 and 4 at 2.37 Å) and 1/3 has 6 S (4 at 2.36 and 2 at 2.40 Å)."]}, "run_times": {"relaxation_and_ground_state": ["The learned potential PET-OMat, first guess at the structure, which DFT may not use (11 atoms): 10 s on 4 vCPUs (Intel Xeon).", "r²SCAN single point, 5 runs: from 10 s (11 atoms, 250 k-points, light settings) to 77 s (22 atoms, 128 k-points, spin-polarised, light settings) on 4 vCPUs, summing to 2.6 min.", "r²SCAN single point, 6 runs (spin-polarised): from 8 s (11 atoms, 250 k-points, light settings) to 34 s (11 atoms, 490 k-points) on 16 vCPUs (AMD EPYC), summing to 93 s.", "r²SCAN relaxation (11 atoms, 250 k-points, spin-polarised, 6 steps): 30 s on 4 vCPUs (AMD EPYC 9R45).", "r²SCAN relaxation (11 atoms, 250 k-points, spin-polarised, 5 steps): 27 s on 16 vCPUs (AMD EPYC).", "r²SCAN single point with band energies (11 atoms, 490 k-points, bands at 580 k-points, spin-polarised): 49 s on 16 vCPUs (AMD EPYC).", "Together these used 58 vCPU-minutes."]}}